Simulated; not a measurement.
{"formula": "MgNiAu2O6", "space_group": "C2/c", "property": "Bader charges", "method": {"name": "r²SCAN+U (U = 2.4 eV on Ni), with Bader's analysis of the density", "program": "our DFT code", "known_error": "In our tests on over 100 crystals, our DFT code's and VASP's mean charges of an element differed by 0.01 e in the median, and by about 0.3 e at most, in perchlorates, where our DFT code's match a calculation with all the electrons."}, "notes": ["Sites are numbered by element in the order of the structure's list, and are given only where an element's atoms differ by 0.05 e or more.", "A Bader charge is not an oxidation state: in a salt it's usually smaller, and in an alloy it also counts how the atoms share the space.", "Our own script averages the atoms' charges, and gives any maximum of the density on a bond between two like atoms of a non-metal or metalloid to those atoms.", "Electrons between the atoms, as in an electride, count as an atom's unless the density has a maximum there.", "The values leave out spin–orbit coupling.", "The remaining notes are on the crystal's structure and ground state.", "r²SCAN+U can choose the wrong magnetic order, or give one to a crystal that really has none."], "caution": "The crystal's structure or ground state is in some doubt; see the notes after the results.", "structure": {"cell": {"a": 9.96, "b": 9.462, "c": 4.948, "beta": 90.96}, "sites": [["Mg", "4e", 0, 0.1083, 0.25], ["Ni", "4e", 0, 0.5952, 0.25], ["Au", "8f", 0.2507, 0.1471, 0.7307], ["O", "8f", 0.1107, 0.0584, 0.9293], ["O", "8f", 0.1064, 0.4451, 0.0677], ["O", "8f", 0.1118, 0.2546, 0.5071]], "relaxed_in": "r²SCAN+U (U = 2.4 eV on Ni)", "starting_structure": "a calculated one from the Alexandria database"}, "values": {"mean_charges_e": {"Mg": 1.77, "Ni": 1.44, "Au": 1.29, "O": -0.96}, "charges_of_unlike_sites_e": {"O1": -0.98, "O2": -0.9, "O3": -1.01}, "mean_basin_volumes_Å3": {"Mg": 4.8, "Ni": 8.7, "Au": 16.1, "O": 11.8}}, "ground_state": {"method": "r²SCAN+U", "program": "our DFT code", "energy_above_hull_meV_per_atom": 136, "magnetic_order": "ferrimagnetic"}, "notes_on_the_results": {"notes": ["The remaining notes are on the crystal's structure and ground state.", "The crystal comes out as a metal with its U, which suits insulators: a U favours moments, and an order of charges or orbitals that would open a gap can be missed."]}, "run_times": {"this_property": ["Our DFT code, r²SCAN+U single point with Bader charges (20 atoms, 384 k-points, spin-polarised): 1.9 min on 16 vCPUs (AMD EPYC)."]}}